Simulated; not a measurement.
{"film": "amorphous In–Zn oxide (In:Zn = 1:2)", "defect": "one H in an oxygen vacancy", "method": "Plane-wave PAW DFT in VASP 6.6.1, with the potentials In_d, Ga_d_GW, Zn, O and H, at 450 eV, in a periodic amorphous cell of about 72 metal atoms, made self-consistent at the one k-point (¼, ¼, ¼). Each run begins with a rough one in PBEsol, which in a charged cell gives a BRMIX warning, as it starts from neutral atoms. Every run is a single point at a structure that r²SCAN relaxed in our DFT code, in a cell that a learned potential had quenched. A defect's structure is a minimum from a search about one site. It needn't be the lowest there, nor its charge the stable one. The cell has one defect for about 100 O, and a uniform background cancels any charge. Its O are matched to the perfect film's by the least movement, which also names any vacant site, and a distance from the defect is from the nearest of that site and its H. r²SCAN and LAK are meta-GGAs, and HSE06 is a screened hybrid. A shift is a core electron's binding energy, as XPS sees it, less its element's mean in the perfect cell. An initial-state shift has no hole, and is that of the depth of r²SCAN's 1s level, for the metals too. A shift with the hole comes from the cost in total energy of taking an electron from one atom's O 1s, In 3d, Ga 2p or Zn 2p shell and out of the cell, while the valence electrons relax, without spin, and the atoms and the other core electrons are held. That cost less the 1s level's depth is set against its mean over eight O, or two atoms of that metal, drawn at random from the perfect cell, and the difference is added to the initial-state shift. A defect's cell is aligned with the perfect one on the levels of the half of the atoms that lie furthest from the defect. The atoms described are any hydroxyl's O, the nearest metal to any H on metal and, where electrons are trapped, the nearby metal or pair of metals whose spheres gain most s electrons in r²SCAN. Beside an H, those must also match the metals that hold the electrons in our DFT code. If that leaves no O or no metal, the most changed one is added, which is that within 4 Å whose 1s level the defect moves most, up or down. In, Ga and Zn count as bonded to O within 2.65, 2.35 and 2.5 Å, and to H within 2.45, 2.2 and 2.25, and H to O within 1.3.", "film's_making": "The film is modelled by 7 cubic, periodic and stoichiometric cells of 156 atoms, with no surface and no hydrogen of their own. A learned potential cooled each from a melt, at 10 K/ps from 1,900 to 700 K, at no pressure. 1 more of this film's cells was dropped for beginning to crystallise. r²SCAN relaxed the cells to zero pressure, though a cube keeps a shear stress of about 1 GPa, and aged them: it put a vacancy (neutral, and +2) or a proton at each O, or a hydride beside each metal atom, relaxed, undid that and relaxed again, and kept any form that was over 0.04 eV lower with no O–O or metal–metal bond. A wider search can still find lower ones. A sputtered or ALD film isn't made so, and its structure may differ.", "known_errors": "An initial-state shift can have the wrong sign beside a defect: in our first 450 or so defects, r²SCAN's hole added 0.4 to 1.0 eV at a hydroxyl, and took 0.3 to 1.0 eV from a metal with trapped electrons, 0.2 ± 0.1 from a hydride's metal and 0.1 ± 0.2 from an O beside a vacancy. Beside a charged defect that was alone, with no free carriers, the shifts would be roughly 0.2 eV higher for each positive charge and lower for each negative one, which can be 100% of them, and that isn't added. The few drawn atoms leave the zero of the shifts with a hole unsure by about 0.04 eV, or 8% of a shift of 0.5 eV. In five defects' cells, a cutoff of 600 eV or four k-points moved r²SCAN's shifts by at most 0.01 eV, or 2% of their mean size. Between gases, such shifts were within about 5% of those of PySCF with all electrons, though each metal had only two or three gases. No larger cell was tried, and no second code has repeated a film.", "lab_check": "Against hydroxyls' measured O 1s shifts in eight crystalline hydroxides and oxyhydroxides, r²SCAN's were 14% (0.16 eV) off on average, mostly too small, which passes our bar of 25%. LAK's and HSE06's were 12% off. In amorphous InGaZnO₄, ZnGa₂O₄ and ZnAl₂O₄, seven separations of O 1s from a metal's line, less the same in that metal's own oxide, were 92% (0.23 eV) off in r²SCAN, which misses that bar, though the sources themselves scatter by 0.1 to 0.3 eV. The shifts of metal–metal bonds in GaSe and InSe had the right sign and were 33% too small, but are too few for a test. No shift at a vacancy or a hydride was checked.", "series": "XPS shifts: single H atoms in oxygen vacancies in amorphous In–Zn oxide (In:Zn = 1:2)", "cell": {"name": "cell 2, site 96", "atoms_with_no_defect": "In24 Zn48 O84", "side_Å": 12.53, "film's_density_g/cm³": 6.17}, "charge": "−1", "hydrogen_is": "H on metal", "metals_about_the_vacant_site_in_the_perfect_film": "InZn2", "atoms_within_4_Å_of_the_defect_or_described_below,_by_their_numbers_in_this_cell,_xyz_in_Å": "the vacant site: 0.31 0.19 0.02; H 155: 0.00 0.00 0.00; Zn 41: -0.83 1.25 0.85; Zn 33: 0.61 -0.96 1.62; In 18: -0.12 -0.43 -2.01; O 134: 2.43 0.13 1.26; O 139: -1.32 -1.79 1.48; O 140: -0.04 2.04 -1.88; O 85: 0.64 2.58 1.20; O 118: -1.22 -2.24 -1.27; O 124: -1.32 0.69 2.60; O 109: 1.82 -2.43 1.07; In 3: 1.34 3.14 -0.70; O 152: -2.49 2.02 0.14; Zn 42: 3.58 0.53 -0.44; O 104: 1.37 -2.20 -2.16; O 92: -2.48 0.34 -2.56; In 10: 2.64 2.08 2.06; Zn 43: -3.27 -1.23 1.29; Zn 46: -2.95 -1.46 -1.82; Zn 56: 2.36 -2.94 -0.75; In 12: -1.21 -3.60 0.44; In 15: -2.13 2.42 -2.06; O 125: 3.42 2.46 -0.01; O 120: 0.49 -1.13 3.68; O 97: 3.53 0.21 -2.30; In 6: 0.34 -0.25 -4.79", "about_this_form": ["In r²SCAN this form's highest filled level lies over the conduction edge or within 0.3 eV of it, so in a larger cell the band may take its electrons.", "The perfect film here is a lower form of the cell, to which the search for this defect led, though the drawn atoms are the first form's.", "Its H is bonded as at charge +1, and metals nearby trap the two further electrons. Except in Ga-rich films with no In, such forms nearly always lie over their site's form at +1 in HSE06, even with the Fermi level at the conduction edge."], "atoms": [{"line": "O 1s of atom 134", "is": "the most changed O within 4 Å", "neighbours_(and_how_many_O_each_metal_has)": "Zn at 2.09 Å (4 O), In at 2.10 Å (5 O), In at 2.12 Å (6 O), Zn at 2.16 Å (4 O)", "from_the_defect_Å": 2.45, "in_the_perfect_film": "Zn at 2.03 Å (4 O), In at 2.06 Å (5 O), In at 2.11 Å (6 O), Zn at 2.19 Å (5 O)", "moved_from_there_Å": 0.26, "initial-state_shift_in_r²SCAN_eV": 0.41, "of_which_the_change_from_the_perfect_film_eV": 0.47, "shift_with_the_hole_eV": {"r²SCAN": 0.29, "LAK": 0.3, "HSE06": 0.31}}, {"line": "Zn 2p of atom 41", "is": "the nearest metal to an H on metal", "neighbours": "O at 1.90, 1.97 and 2.02 Å; H at 1.72 Å; nearest metal Zn at 2.75 Å", "from_the_defect_Å": 1.72, "in_the_perfect_film": "O at 1.89, 1.92, 1.99 and 2.05 Å; nearest metal Zn at 2.87 Å", "moved_from_there_Å": 0.18, "initial-state_shift_in_r²SCAN_eV": 0.6, "of_which_the_change_from_the_perfect_film_eV": 0.92, "shift_with_the_hole_eV": {"r²SCAN": 0.25, "LAK": 0.19, "HSE06": 0.22}}, {"line": "In 3d of atom 18", "is": "a metal with a share of the trapped electrons", "neighbours": "O at 2.24, 2.32, 2.48 and 2.54 Å; H at 2.06 Å; nearest metal In at 2.82 Å", "from_the_defect_Å": 2.06, "in_the_perfect_film": "O at 2.00, 2.08, 2.23, 2.25 and 2.25 Å; nearest metal Zn at 2.93 Å", "moved_from_there_Å": 0.36, "s_electrons_gained_in_r²SCAN": 0.17, "initial-state_shift_in_r²SCAN_eV": 0.74, "of_which_the_change_from_the_perfect_film_eV": 0.51, "shift_with_the_hole_eV": {"r²SCAN": -0.02, "LAK": -0.03, "HSE06": -0.08}}, {"line": "In 3d of atom 6", "is": "a metal with a share of the trapped electrons", "neighbours": "O at 2.08, 2.13, 2.20 and 2.26 Å; nearest metal In at 2.82 Å", "from_the_defect_Å": 4.81, "in_the_perfect_film": "O at 2.06, 2.08, 2.12, 2.15 and 2.21 Å; nearest metal Zn at 3.12 Å", "moved_from_there_Å": 0.29, "s_electrons_gained_in_r²SCAN": 0.08, "initial-state_shift_in_r²SCAN_eV": 0.22, "of_which_the_change_from_the_perfect_film_eV": 0.2, "shift_with_the_hole_eV": {"r²SCAN": -0.3, "LAK": -0.37, "HSE06": -0.36}}], "other_atoms_within_4_Å": {"columns": "the atom (and its neighbours), its distance from the defect in Å, its initial-state shift in r²SCAN, and the change in that from the perfect film, in eV", "rows": ["Zn 33 (4 O and 1 H, was 5 O) 1.98 0.57 0.91", "O 139 (In2Zn2) 2.67 0.16 0.31", "O 140 (In4) 2.68 -0.17 -0.23", "O 85 (In3Zn) 2.69 0.32 0.20", "O 118 (In2Zn2) 2.85 -0.19 -0.28", "O 124 (Zn3, was InZn3) 3.00 -0.48 0.07", "O 109 (InZn3) 3.20 0.38 0.07", "In 3 (5 O) 3.21 0.17 -0.08", "O 152 (InZn3) 3.21 0.32 0.02", "Zn 42 (4 O) 3.32 0.64 0.21", "O 104 (InZn3, was In2Zn2) 3.37 0.11 -0.04", "O 92 (In2Zn2) 3.58 -0.14 -0.45", "In 10 (6 O) 3.62 0.01 0.08", "Zn 43 (4 O) 3.73 0.62 0.19", "Zn 46 (4 O) 3.77 -0.03 -0.24", "Zn 56 (3 O) 3.81 0.63 -0.03", "In 12 (5 O) 3.83 0.13 0.10", "In 15 (6 O) 3.83 -0.33 -0.17", "O 125 (In2Zn2) 3.85 0.47 0.11", "O 120 (InZn3) 3.88 0.00 0.08", "O 97 (InZn2) 3.97 0.35 0.04"]}, "initial-state_shifts_in_r²SCAN_of_the_cell's_83_O": {"mean_change_from_the_perfect_film_of_the_13_within_4_Å_eV": 0.03, "greatest_eV": {"here": 0.84, "at_the_same_sites_in_the_perfect_film": 0.78}, "number_over_+0.8_eV": {"here": 1, "at_the_same_sites_in_the_perfect_film": 0}}, "rough_addition_to_the_shifts_beside_the_defect_if_it_were_alone,_with_no_background_or_free_carriers,_as_a_point_charge_in_the_film's_calculated_static_permittivity_eV": -0.19, "mean_seconds_for_one_hole_on_16_vCPUs,_with_the_last_two_starting_from_r²SCAN's_orbitals": {"the start in PBEsol": 204, "r²SCAN": 345, "LAK": 379, "HSE06": 2008}, "run_times": ["r²SCAN ground state, with core levels and field gradients, in VASP, 2 runs (156 atoms): 745 to 752 s each on 16 vCPUs (Intel Xeon).", "single points with a core hole in r²SCAN, then LAK, then HSE06, in VASP, 4 runs (156 atoms): 2,084 to 3,755 s each on 16 vCPUs (AMD EPYC, Intel Xeon).", "LAK ground state, with core levels and field gradients, in VASP (156 atoms): 875 s on 16 vCPUs (AMD EPYC).", "HSE06 ground state, with core levels and field gradients, in VASP (156 atoms): 1,851 s on 16 vCPUs (AMD EPYC)."]}